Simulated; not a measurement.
{"formula": "Ba3Ir4Zn2", "space_group": "C2/m", "property": "magnetic moments under pressure", "method": {"name": "r²SCAN, from cells of slightly less and more volume with the shape and atoms relaxed, at 0 K", "program": "dft", "known_error": "In our tests of r²SCAN on three strongly magnetic metals, the net moment's fall with pressure was within 12% of the measured one in two of them, but three times too small in YFe₂, and in 29 crystals whose d ln m/d ln V was 1 or more, another meta-GGA found no magnetic order in half, and typically differed by a factor of two in the rest."}, "notes": ["The values leave out spin–orbit coupling.", "The remaining notes are on the crystal's structure and ground state.", "The magnetic orders were compared without spin–orbit coupling, which is strong on Ir, and can change which is lowest."], "caution": "The crystal's structure or ground state is in some doubt; see the notes after the results.", "structure": {"cell": {"a": 11.605, "b": 4.467, "c": 8.795, "beta": 106.39}, "sites": [["Ba", "2a", 0, 0, 0], ["Ba", "4i", 0.3744, 0, 0.6267], ["Ir", "4i", 0.0825, 0, 0.6286], ["Ir", "4i", 0.2347, 0, 0.9223], ["Zn", "4i", 0.3302, 0, 0.2268]], "relaxed_in": "r²SCAN", "starting_structure": "a calculated one from the Alexandria database"}, "values": {"log_moment_slope_with_log_volume": 4.15, "hydrostatic_bulk_modulus_GPa": 76.6}, "ground_state": {"method": "r²SCAN", "program": "dft", "energy_above_hull_meV_per_atom": 60, "magnetic_order": "ferromagnetic", "kind_of_order_is_decided_in_this_method": false}, "notes_on_the_results": {"notes": ["With 2% less and more volume (steps of 0.02 in ln V), and the shape and atoms relaxed, in the same magnetic order, the pressure changes by +1.60 and −1.46 GPa, which is a bulk modulus of 76.6 GPa. Each 1% of volume changes a by 0.46%, b by 0.27% and c by 0.35%, and the angles too.", "The integral of the spin density's size, which is 0.16 μB per atom, changes by −9.03% when squeezed and by +7.57% when stretched, so d ln m/d ln V is 4.15. The net moment changes by −0.096 and +0.077 μB per formula unit.", "The remaining notes are on the crystal's structure and ground state.", "The magnetic order is undecided, since the lowest states are too close to rank with confidence. DFT often gives a metal weak moments that the real one lacks, so this one's may not be real.", "Spin–orbit coupling takes the ground state's largest spin moment from 0.35 to 0.21 μB."]}, "run_times": {"this_property": ["r²SCAN relaxation in a fixed cell, 7 runs (9 atoms, 480 k-points, spin-polarised): from 26 s (3 steps) to 1.8 min (5 steps) on 16 vCPUs, summing to 8.1 min."]}}